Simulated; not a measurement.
{"step": "AlH3(N(CH3)3)* → AlH3* + N(CH3)3*", "covered_by": "O*, 10 in the cell, or 9.8 a nm²", "face": "Ru(0001)", "about": "Part of a network of reactions for the thermal atomic layer deposition of Ru on itself. The slab was cut from the crystal at rev-vdW-DF2's lattice (a = 2.711, c = 4.276 Å), and is 6.4 Å thick, with its lowest 50% of atoms held. In rev-vdW-DF2's tests of this slab with Cl, CO and an adatom, a finer k-mesh than the energies' moved an energy of adsorption by up to 0.01 eV (0.5%), a wider cell (where the site was the same) by 0.01 eV (0.6%), and more held layers by 0.07 eV (3.3%), where the percentages are of those energies' mean size.", "method": "Plane-wave PAW DFT in our DFT code. rev-vdW-DF2 made the structures and vibrations, from starts that learned potentials proposed, and r²SCAN+rVV10, optB88-vdW and RPBE are single points on those structures. optB88-vdW is close kin to rev-vdW-DF2, so their agreement shows little. RPBE has no dispersion, so it binds large fragments too weakly, to the slab and to each other. A star marks what is adsorbed. Energies are electronic, with no zero-point energy unless they say so. PET-MAD ran with D3 dispersion. The slab is Ru64, with its lowest 32 atoms held, in a cell of 1.02 nm² by 25 Å, with a dipole correction. Its k-mesh is 2×2 shifted for structures and 3×3 shifted for energies, which are extrapolated from a Gaussian smearing of 0.2 eV. Each energy had a search for lower electronic states. rev-vdW-DF2's also tested for a magnet, and the other methods have spin only where it found one. In a bond or a structure the slab's atoms are marked (s) and the layer's (l), and z is from the slab's highest atom under the layer alone. Atoms count as bonded within 1.22 times the sum of their covalent radii plus 0.1 Å, and hollows of different stacking aren't told apart. Wavenumbers are with the slab held still, so by the reduced mass the stretch of a bond to one of its atoms is too low, by up to about half where that atom is much the lighter. The layer is held still too, so the stretch of a heavy atom's bond to one of its light atoms can be several times too low. The layer's copies are spectators, and whatever the equation names is added to them. Every structure has that same count, which stay whole on the slab but are arranged anew, and its energy is taken against the layer alone, as its own search arranged it, which needn't be the lowest way. What is added can squeeze the spectators into the rest of a small cell, which can cost more than on a wide face at this coverage. Only a metal atom that is added, bare or in a complex, may bond to spectators, and not if one of its ligands is their like. Any other bond to one counts as another species, and so as another step. Whether such a layer would form, or last at a process's temperature, isn't tested here. Each reactant and product is at its lowest found, in a cell of its own with the whole layer. But AlH3(N(CH3)3)* was sought by landing the free molecule, so a lower form may lie behind a barrier. A path may pass through such a form, and the values still count from the given one.", "the_layer_alone_in_rev-vdW-DF2": {"copies_by_their_bonds": {"O to 3 Ru": 10}}, "search": "The learned potential PET-MAD began 18 scans and 40 guesses with the bonds half made, tried tops in 80 further arrangements of the spectators, and refined the lowest. DFT tried 2 of its lowest paths, and a lower one may exist. Moves between sites, of the spectators too, are taken to be faster than the step.", "known_errors": ["Against 15 barriers of small molecules on Ru, Rh, Ir and NiAl, derived from measurements (three are those of functionals that match molecular beams, one of them RPBE), the mean absolute error was 0.41 eV (46% of the mean size) in rev-vdW-DF2, 0.50 (55%) in r²SCAN+rVV10, 0.35 (39%) in optB88-vdW and 0.16 (18%) in RPBE. On average rev-vdW-DF2 put the 7 from the gas 0.56 eV (77%) too low, the 5 splittings on the surface 0.29 eV (31%) too low and the 3 recombinations 0.28 eV (22%) too high. In rev-vdW-DF2, 29 differences between them of over 0.2 eV (0.87 on average) were 58% off, and 86% had the right sign. So rev-vdW-DF2 missed our pass mark (0.2 eV and 25%, with differences under 50% off and 85% right in sign). RPBE met it. Trends between faces are barely tested. No measured case had a halogen, a precursor or a large ligand, or was on Mo or a silicide.", "In all 26 whole reactions that were checked against tabulated enthalpies (of metal halides, carbonyls and RuO₄), all four methods put the way from the gaseous precursor to the film too far uphill, by a mean 1.6 to 1.9 eV a molecule (47% to 57% of the mean size). Their spread doesn't show this error, and how it's shared among the steps is unknown.", "That check is of clean faces. Among spectators only two values were checked, water's binding among O on Ru and CO's barrier to burning among O on Rh (with 0.44 of a layer, against the measured 0.5), and the mean absolute error was 0.18 eV (20% of the mean size) in rev-vdW-DF2, 0.33 (37%) in r²SCAN+rVV10, 0.18 (21%) in optB88-vdW and 0.27 (30%) in RPBE. These are too few for a pass.", "A lower arrangement may exist. A fragment that is no step's reactant has seldom had such a start.", "Of 161 random states and tops on covered faces, a search twice as long from another seed found one lower by over 0.1 eV for 29 (18%), by 1.12 eV at most, and only a higher one for 25. It found one for 1 of the 2 that had none.", "In 14 random cases with no spin in the narrower cells, VASP's r²SCAN+rVV10 gave the saddles' heights over their two ends within 0.008 eV of this program's on average (1.0% of their mean size), and 0.04 eV at worst."], "outcome": "The top is a saddle that was converged on DFT's forces, with a negative curvature along its mode. DFT relaxations from its two sides gave the structures before and after it. Those could stop at 0.05 eV/Å, so either may be a shelf and no true minimum.", "top_above_the_reactants_eV": {"covered": {"rev-vdW-DF2": 1.6, "r²SCAN+rVV10": 1.78, "optB88-vdW": 1.53, "RPBE": 1.63, "range": "0.25 eV, 15% of their mean size (0.25 eV without RPBE)"}, "clean": {"rev-vdW-DF2": 1.38, "r²SCAN+rVV10": 1.58, "optB88-vdW": 1.28, "RPBE": 1.2}}, "top_above_the_free_molecule_eV": {"covered": {"rev-vdW-DF2": -2.04, "r²SCAN+rVV10": -2.52, "optB88-vdW": -1.99, "RPBE": -0.64, "range": "1.88 eV, 105% of their mean size (0.53 eV without RPBE)", "signs": "agree"}, "clean": {"rev-vdW-DF2": -2.78, "r²SCAN+rVV10": -3.18, "optB88-vdW": -2.69, "RPBE": -1.83}}, "rise_of_the_top_from_the_clean_face_eV": {"rev-vdW-DF2": 0.75, "r²SCAN+rVV10": 0.66, "optB88-vdW": 0.7, "RPBE": 1.19, "range": "0.53 eV, 64% of their mean size (0.09 eV without RPBE)", "signs": "agree"}, "rates": {"about": "By transition-state theory, at kT/h over the highest in free energy of the top and the two sides, with no tunnelling, diffusion or count of equivalent paths. Where two fragments meet, a constant is per site, and is to be multiplied by both coverages. The adsorbate's atoms vibrate harmonically on a rigid slab, with imaginary modes and those under 50 cm⁻¹ raised to that, which understates the entropy of what is loosely bound. They leave out the layer's own vibrations and the entropy of its arrangements. The products apart have no energy here, so no rise to them is counted.", "°C": [200, 300, 400], "forward": {"rev-vdW-DF2_zero_point_change_to_the_top_eV": -0.07, "rev-vdW-DF2_prefactor_over_the_top_at_300_°C_per_s": "1.1e+13", "log10_rate_constant_per_s": {"rev-vdW-DF2": [-3.4, -0.5, 1.6], "r²SCAN+rVV10": [-5.3, -2.1, 0.2], "optB88-vdW": [-2.6, 0.2, 2.2], "RPBE": [-3.7, -0.7, 1.4], "range": [2.7, 2.3, 2.0], "range_without_RPBE": [2.7, 2.3, 2.0]}}, "from_the_gas": {"about": "Of an ideal gas that is trapped at every collision, and then either leaves or takes this step, on 15 sites a nm². It assumes a free way to where the path begins, which may be a ready hole in the layer, so the real chance may be orders of magnitude lower.", "collisions_per_site_and_s_at_10_Pa": [8600.0, 7800.0, 7200.0], "log10_chance_per_collision_if_the_way_in_is_free": {"rev-vdW-DF2": [0.0, 0.0, 0.0], "r²SCAN+rVV10": [0.0, 0.0, 0.0], "optB88-vdW": [0.0, 0.0, 0.0], "RPBE": [0.0, -0.1, -0.4], "range": [0.0, 0.1, 0.4], "range_without_RPBE": [0.0, 0.0, 0.0]}}}, "in_rev-vdW-DF2": {"apart": {"AlH3(N(CH3)3)*": "Al to 3 Ru; H to 1 Ru (×3)"}, "along_the_path": {"before": {"eV_against_the_top_on_the_structures_mesh": -0.8, "parting_Al1–N6_Å": 2.06, "bonded": "Al to 3 Ru; H to 1 Ru (×2)"}, "top": {"eV_against_the_top_on_the_structures_mesh": 0.0, "parting_Al1–N6_Å": 3.16, "bonded": "Al to 3 Ru; H to 1 Ru (×2)"}, "after": {"eV_against_the_top_on_the_structures_mesh": -0.1, "parting_Al1–N6_Å": 3.69, "bonded": "Al to 3 Ru; H to 1 Ru (×2)"}}, "at_the_top": {"bonds_to_the_slab_Å": {"Al1–Ru(s)": [2.53, 2.54, 2.67], "H16–Ru(s)": [1.69], "H17–Ru(s)": [1.69]}, "own_bonds_Å": {"C2–N6": 1.47, "N6–C7": 1.47, "N6–C11": 1.47, "Al1–H15": 1.57, "Al1–H16": 1.81, "Al1–H17": 1.81}, "bader_charge_e": 0.74, "bader_charges_e": {"Al1": 2.12, "C2": 0.31, "N6": -0.96, "C7": 0.3, "C11": 0.31}, "work_function_eV": {"the_layer_alone": 6.38, "with_it": 5.23}, "wavenumbers_cm-1": "93i 54 78 80 86 140 162 202 266 281 304 326 398 409 419 429 430 524 552 807 997 1004 1030 1065 1080 1082 1088 1166 1235 1244 1386 1391 1422 1431 1432 1434 1456 1459 1460 1665 1670 1940 2855 2860 2867 2985 2986 3017 3031 3033 3074", "to_the_nearest_spectators_Å": ["H8–O(l) 2.35", "H10–O(l) 2.36", "H10–O(l) 2.69"], "structure_Å": "Al1 0.00 0.00 1.93; C2 -1.20 -2.37 4.05; H3 -1.19 -1.27 4.16; H4 -1.27 -2.82 5.06; H5 -2.09 -2.66 3.47; N6 0.01 -2.82 3.35; C7 -0.01 -4.29 3.32; H8 -0.91 -4.66 2.82; H9 0.00 -4.69 4.35; H10 0.88 -4.67 2.80; C11 1.23 -2.38 4.02; H12 1.30 -2.83 5.04; H13 2.11 -2.70 3.44; H14 1.25 -1.29 4.14; H15 0.01 0.52 3.41; H16 -1.65 -0.64 1.54; H17 1.65 -0.64 1.54; Ru(s) -1.39 -0.52 -0.13; Ru(s) 1.39 -0.52 -0.13; Ru(s) 0.00 1.81 -0.03; O(l) -2.59 -4.33 1.20; O(l) 2.59 -4.33 1.20; O(l) 1.37 -6.74 1.15"}}, "doubts": ["The barrier to getting through the layer from the gas has no estimate here, and may be what limits this step.", "Some of these results are doubtful; see the notes after them."], "notes_on_the_results": {"doubts": ["On PET-MAD 23 of 56 starts of AlH3(N(CH3)3)* broke up, so it may split where it reaches the slab, as most of those starts put it in a ready hole in the layer. Its state is only the lowest that stayed whole.", "On PET-MAD 41 of 112 starts of AlH3(N(CH3)3)* on the clean face broke up, so it may split as it lands. Its state is only the lowest that stayed whole."]}, "run_times": ["a search for a fragment's layers with the learned potential PET-MAD (82 atoms): 707 s on 16 vCPUs (AMD EPYC).", "anneals by molecular dynamics, and relaxations with a learned potential, and not DFT (74 atoms): 107 s on one shared H100.", "relaxations with a learned potential, and not DFT (74 atoms): 1 s on one shared H100.", "rev-vdW-DF2 relaxation of a slab in our DFT code, 4 runs (74 atoms): 36 to 42 s each on 16 vCPUs (AMD EPYC).", "rev-vdW-DF2 single point on a slab in our DFT code, with a search for lower electronic states, 4 runs (74 to 91 atoms): 19 to 287 s each on 16 vCPUs (AMD EPYC).", "a search for a fragment's poses with the learned potential PET-MAD (81 atoms): 772 s on 16 vCPUs (AMD EPYC).", "a search for a step's saddles with the learned potential PET-MAD, 2 runs (81 to 91 atoms): 3,618 to 3,943 s each on 16 vCPUs (Intel Xeon).", "a search for a fragment's poses among spectators with the learned potential PET-MAD (91 atoms): 1,114 s on 16 vCPUs (Intel Xeon).", "rev-vdW-DF2 search for a saddle and its ends in our DFT code, with the learned potential PET-MAD choosing the steps (91 atoms): 585 s on 16 vCPUs (AMD EPYC).", "r²SCAN+rVV10 single point on a slab in our DFT code, with a search for lower electronic states, 2 runs (74 to 91 atoms): 116 to 569 s each on 16 vCPUs (AMD EPYC, Intel Xeon).", "optB88-vdW single point on a slab in our DFT code, with a search for lower electronic states, 2 runs (74 to 91 atoms): 38 to 57 s each on 16 vCPUs (AMD EPYC).", "RPBE single point on a slab in our DFT code, with a search for lower electronic states, 2 runs (74 to 91 atoms): 33 to 158 s each on 16 vCPUs (AMD EPYC, Intel Xeon).", "rev-vdW-DF2 force constants of an adsorbate by finite differences in our DFT code, 3 runs (91 atoms): 524 to 1,946 s each on 16 vCPUs (AMD EPYC, Intel Xeon)."]}